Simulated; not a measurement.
{"material": "amorphous SiO₂/largely crystalline HfO₂ with an oxide layer of 75% Mg and 25% Ga", "family": "dipole layers between amorphous silica and largely crystalline hafnia", "design": {"dopant": "Ga", "codopant": "Mg", "share": 75}, "added_cations_1e14_per_cm2": {"Ga": 1.81, "Mg": 5.44}, "method": "Learned potentials made this structure. NEP89 quenched the two films, and PET-MAD relaxed them, and then, with every mass set to 25 u, melted the middle of the stack at 5000 K, held it at 3200 K for 4.5 ps, cooled it to 1400 K in 9 ps and then to 100 K, and relaxed it. r²SCAN at 500 eV (PAW, Γ point, dipole correction) then relaxed it for up to 12 steps, towards 0.12 eV/Å. Atoms tagged 0 stayed where the potentials put them, and those tagged 2 moved as one body. The undoped stacks' and crystalline oxides' values were calculated beforehand in the DFT code, with the same PAW files. A threshold shift is the vacuum step of a blank, which is the same stack with a layer of HfO₂, less this stack's.", "check_against_measurements": "This method missed its check: for six elements, differences between mean shifts were 0.32 V off, where 0.25 was allowed and predicting no change gives 0.44. That supports a large change's direction, and not its size. The other quantities are unchecked. No measured shift was compared for Ga.", "limits": "There is no silicon channel, gate metal or fixed charge, and the layer was put at the interface by hand. The potentials have no explicit long-range electrostatics. PET-MAD's energies favour large dipoles more than r²SCAN's do, so it probably exaggerates differences between layers. The slab's free faces can set its gap. The melt's height is fixed by an assumed volume for each oxide, which the added thickness mostly repeats.", "note": "This is one small glass. Its step scatters from glass to glass by 0.6 to 1.2 V, depending on the layer, so only the mean of many is a prediction. A state's shares are as the DFT code divides it among the atoms, and another division would give other shares.", "zero_of_the_shifts": "The blank only adds HfO₂ to HfO₂, which should shift nothing, yet its vacuum step lies 0.26 ± 0.05 V from that of the stack with no layer, for an unknown cause. So the zero of these shifts is unsure by about that much, and those from the blank were mostly more negative than the measured ones. This layer's mean shift is negative from the blank and positive from the stack with no layer, so the calculation doesn't show which way it moves a threshold.", "threshold_shift_of_all_cells_V": {"mean": -0.257, "standard_error": 0.077, "cells": 128, "mean_from_the_stack_with_no_layer": 0.007}, "r2SCAN": {"vacuum_step_hafnia_less_silica_eV": -1.042, "slab_gap_eV": 4.011, "highest_filled_state_shares": {"O": 0.96, "Si": 0.02, "Hf": 0.02, "Mg": 0.0, "Ga": 0.0}, "lowest_empty_state_shares": {"O": 0.53, "Si": 0.05, "Hf": 0.25, "Mg": 0.07, "Ga": 0.1}, "threshold_shift_V": -0.224, "largest_force_left_eV_per_angstrom": 0.1, "dopants": {"Ga": {"effective_coordination_number": 3.89, "oxygen_bond_angstrom": 1.848, "share_of_its_oxygens_on_Si": 0.75, "share_of_its_oxygens_on_Hf": 0.25}, "Mg": {"effective_coordination_number": 4.43, "oxygen_bond_angstrom": 2.041, "share_of_its_oxygens_on_Si": 0.5, "share_of_its_oxygens_on_Hf": 0.67}}, "Si_O_Si_bridges": 40, "oxygens_on_one_Si": 16, "O_O_bonds": 0}, "structure_from_the_learned_potentials": {"cell_angstrom": [10.5, 10.5, 28.0], "elements": "O O Si O O O O O O Si Si O Si Si Si O O O Si O O O Si O O O Si Si O O Si O O O Si O Si O O Si O O O O O Si O Si O Si Si O O Si Si Si O O O O O Si O O O O Si Si O O O O Hf O O Hf Hf O O Hf O O O Hf O O O O O O O O O Hf O O O Hf Hf O O Hf O Hf O O Hf O Hf O Hf O O O Hf O Hf Hf O O O O O Hf Hf O Hf Hf Hf Hf O O O O O O Hf O O O O Hf O O O Mg Ga O O Mg O Mg O Mg O Mg Ga O Mg O O", "tags": "01111011100000101111101111100001011011100010001001100011011011101101010121122121111122211211222211222111122221212111122222112112111111221122222211111111111111111", "positions_angstrom": [[4.499, 5.243, 8.019], [9.38, 4.055, 12.234], [4.57, 3.805, 11.908], [7.088, 8.607, 14.123], [1.0, 7.92, 9.849], [5.368, 9.921, 7.848], [5.223, 2.317, 11.806], [10.032, 1.621, 11.399], [6.122, 5.64, 15.125], [0.792, 3.009, 8.669], [7.914, 2.068, 6.395], [8.447, 5.785, 8.528], [2.76, 0.124, 5.654], [0.438, 2.083, 5.884], [7.881, 6.783, 9.653], [2.792, 8.955, 5.241], [8.311, 6.019, 13.662], [9.797, 9.078, 11.663], [9.197, 5.832, 12.36], [8.291, 6.138, 11.062], [0.224, 10.352, 9.654], [0.823, 3.657, 5.5], [2.561, 8.122, 10.358], [6.127, 0.891, 9.869], [8.776, 8.178, 9.448], [7.662, 2.763, 10.738], [9.521, 3.363, 13.949], [3.788, 9.513, 8.042], [1.086, 4.467, 7.95], [6.609, 2.054, 5.39], [2.963, 7.455, 6.072], [6.214, 6.726, 9.565], [4.731, 3.863, 5.764], [3.094, 3.622, 12.56], [4.756, 5.897, 9.525], [4.02, 1.155, 5.236], [2.218, 4.041, 13.901], [0.14, 6.412, 12.466], [2.374, 8.45, 11.978], [8.201, 5.135, 7.071], [9.337, 1.757, 5.641], [6.716, 5.608, 6.502], [9.485, 4.118, 15.347], [8.079, 3.522, 7.099], [2.84, 0.066, 7.274], [6.01, 0.874, 8.264], [4.692, 4.596, 10.503], [5.057, 2.26, 5.922], [9.622, 5.495, 6.301], [9.232, 2.984, 10.917], [6.599, 1.611, 11.268], [3.342, 8.028, 7.549], [1.396, 0.926, 5.194], [5.08, 5.308, 6.489], [0.909, 0.987, 10.631], [6.322, 4.233, 14.277], [7.493, 1.018, 7.585], [1.634, 2.195, 9.787], [5.484, 4.634, 12.954], [1.676, 6.366, 6.089], [3.532, 6.845, 10.055], [5.629, 9.286, 14.297], [9.928, 3.41, 9.534], [4.261, 6.503, 5.691], [3.312, 9.407, 9.622], [8.19, 7.227, 16.619], [0.707, 5.04, 6.438], [10.15, 8.85, 10.115], [0.707, 1.94, 7.466], [0.729, 3.379, 13.698], [5.08, 1.998, 7.535], [7.312, 0.767, 12.429], [9.179, 4.731, 21.267], [9.314, 10.177, 19.062], [0.637, 7.794, 17.572], [3.928, 2.144, 22.372], [7.428, 2.145, 22.374], [2.686, 3.072, 15.204], [5.677, 6.093, 22.747], [4.109, 1.55, 15.48], [5.58, 3.021, 15.156], [5.44, 10.14, 19.118], [2.141, 2.427, 18.856], [9.269, 8.763, 17.529], [0.424, 8.867, 20.991], [9.18, 3.289, 22.796], [3.927, 8.866, 20.988], [3.845, 5.181, 17.005], [2.619, 0.462, 14.456], [3.932, 6.145, 20.789], [9.445, 1.674, 14.159], [0.061, 9.752, 14.116], [7.422, 8.865, 20.989], [9.172, 9.979, 21.274], [7.426, 6.147, 20.789], [9.173, 0.845, 22.747], [9.272, 2.207, 18.821], [0.321, 6.196, 18.707], [5.675, 9.983, 21.277], [7.432, 3.616, 20.98], [2.177, 3.286, 22.79], [0.495, 1.126, 18.616], [5.875, 2.101, 18.7], [5.354, 9.054, 17.387], [9.206, 4.918, 19.096], [0.428, 6.147, 20.787], [5.68, 4.733, 21.265], [5.676, 0.848, 22.753], [0.424, 7.39, 22.377], [0.396, 10.27, 16.875], [3.926, 7.391, 22.377], [5.75, 0.287, 15.037], [9.172, 8.535, 22.801], [5.661, 4.991, 19.148], [0.656, 0.822, 15.093], [7.363, 9.767, 17.334], [9.184, 3.587, 17.226], [0.426, 2.143, 22.371], [2.175, 6.091, 22.743], [3.93, 3.615, 20.979], [2.176, 0.844, 22.744], [0.424, 0.896, 20.788], [9.054, 7.444, 18.992], [7.556, 1.014, 18.496], [7.422, 7.39, 22.378], [3.993, 2.578, 17.213], [2.205, 3.754, 17.278], [2.175, 9.978, 21.272], [7.485, 6.118, 18.561], [4.081, 6.268, 18.676], [5.909, 7.368, 18.302], [7.938, 1.93, 16.701], [2.146, 10.33, 19.127], [3.559, 8.001, 17.857], [3.933, 0.896, 20.79], [2.175, 8.534, 22.8], [3.98, 1.206, 18.756], [3.838, 0.076, 16.992], [7.423, 0.896, 20.79], [0.428, 3.616, 20.977], [5.673, 8.538, 22.806], [2.179, 4.73, 21.265], [9.176, 6.093, 22.745], [5.678, 3.291, 22.792], [4.894, 8.284, 15.425], [7.315, 1.614, 14.808], [7.482, 6.975, 14.937], [0.484, 4.817, 17.278], [1.907, 0.602, 11.798], [5.672, 3.702, 17.476], [7.43, 4.576, 17.29], [2.058, 9.154, 17.551], [7.668, 3.389, 13.901], [9.14, 0.082, 12.726], [0.623, 2.261, 16.791], [0.555, 8.204, 12.883], [3.021, 10.056, 12.747], [2.232, 5.27, 19.082], [4.15, 6.246, 15.277], [2.59, 5.518, 14.371], [4.725, 9.534, 12.988]]}, "structure_after_r2SCAN": {"cell_angstrom": [10.5, 10.5, 28.0], "elements": "O O Si O O O O O O Si Si O Si Si Si O O O Si O O O Si O O O Si Si O O Si O O O Si O Si O O Si O O O O O Si O Si O Si Si O O Si Si Si O O O O O Si O O O O Si Si O O O O Hf O O Hf Hf O O Hf O O O Hf O O O O O O O O O Hf O O O Hf Hf O O Hf O Hf O O Hf O Hf O Hf O O O Hf O Hf Hf O O O O O Hf Hf O Hf Hf Hf Hf O O O O O O Hf O O O O Hf O O O Mg Ga O O Mg O Mg O Mg O Mg Ga O Mg O O", "tags": "01111011100000101111101111100001011011100010001001100011011011101101010121122121111122211211222211222111122221212111122222112112111111221122222211111111111111111", "positions_angstrom": [[4.499, 5.243, 8.019], [9.527, 4.036, 12.128], [4.701, 3.793, 11.842], [7.283, 8.604, 13.928], [1.075, 7.891, 9.806], [5.368, 9.921, 7.848], [5.295, 2.275, 11.818], [10.073, 1.571, 11.332], [6.324, 5.629, 15.009], [0.792, 3.009, 8.669], [7.914, 2.068, 6.395], [8.447, 5.785, 8.528], [2.76, 0.124, 5.654], [0.438, 2.083, 5.884], [7.919, 6.808, 9.636], [2.792, 8.955, 5.241], [8.538, 5.997, 13.589], [9.893, 9.026, 11.623], [9.351, 5.808, 12.246], [8.353, 6.146, 11.029], [0.29, 10.318, 9.599], [0.823, 3.657, 5.5], [2.623, 8.083, 10.339], [6.149, 0.869, 9.865], [8.836, 8.182, 9.411], [7.697, 2.736, 10.733], [9.683, 3.335, 13.836], [3.788, 9.513, 8.042], [1.086, 4.467, 7.95], [6.609, 2.054, 5.39], [2.963, 7.455, 6.072], [6.254, 6.76, 9.545], [4.731, 3.863, 5.764], [3.199, 3.671, 12.418], [4.828, 5.894, 9.506], [4.02, 1.155, 5.236], [2.361, 4.04, 13.788], [0.308, 6.364, 12.286], [2.468, 8.418, 11.953], [8.201, 5.135, 7.071], [9.337, 1.757, 5.641], [6.716, 5.608, 6.502], [9.678, 4.115, 15.216], [8.079, 3.522, 7.099], [2.84, 0.066, 7.274], [6.01, 0.874, 8.264], [4.855, 4.565, 10.438], [5.057, 2.26, 5.922], [9.622, 5.495, 6.301], [9.272, 2.934, 10.874], [6.658, 1.567, 11.256], [3.342, 8.028, 7.549], [1.396, 0.926, 5.194], [5.08, 5.308, 6.489], [0.957, 0.96, 10.577], [6.515, 4.217, 14.177], [7.493, 1.018, 7.585], [1.658, 2.205, 9.769], [5.628, 4.612, 12.881], [1.676, 6.366, 6.089], [3.594, 6.808, 10.061], [5.816, 9.27, 14.114], [9.912, 3.382, 9.48], [4.261, 6.503, 5.691], [3.353, 9.391, 9.626], [8.412, 7.226, 16.448], [0.707, 5.04, 6.438], [10.227, 8.819, 10.072], [0.707, 1.94, 7.466], [0.891, 3.331, 13.586], [5.08, 1.998, 7.535], [7.399, 0.721, 12.394], [9.442, 4.712, 21.085], [9.558, 10.143, 18.894], [0.894, 7.768, 17.384], [4.191, 2.125, 22.191], [7.691, 2.126, 22.193], [2.904, 3.06, 15.041], [5.94, 6.074, 22.566], [4.306, 1.523, 15.326], [5.795, 2.989, 15.045], [5.696, 10.108, 18.934], [2.382, 2.4, 18.699], [9.524, 8.743, 17.356], [0.687, 8.849, 20.809], [9.444, 3.27, 22.615], [4.19, 8.848, 20.806], [4.1, 5.142, 16.844], [2.791, 0.438, 14.328], [4.195, 6.126, 20.607], [9.602, 1.648, 14.04], [0.184, 9.714, 14.056], [7.685, 8.847, 20.808], [9.435, 9.961, 21.092], [7.689, 6.128, 20.607], [9.436, 0.826, 22.565], [9.52, 2.177, 18.671], [0.576, 6.179, 18.524], [5.938, 9.964, 21.096], [7.695, 3.598, 20.799], [2.44, 3.268, 22.609], [0.741, 1.097, 18.456], [6.117, 2.066, 18.505], [5.608, 9.031, 17.211], [9.462, 4.898, 18.917], [0.691, 6.129, 20.606], [5.943, 4.714, 21.084], [5.939, 0.829, 22.572], [0.688, 7.371, 22.196], [0.627, 10.255, 16.73], [4.189, 7.372, 22.195], [5.939, 0.25, 14.89], [9.435, 8.516, 22.62], [5.916, 4.971, 18.972], [0.827, 0.818, 14.953], [7.614, 9.753, 17.147], [9.426, 3.567, 17.09], [0.689, 2.125, 22.189], [2.438, 6.072, 22.562], [4.193, 3.596, 20.797], [2.439, 0.826, 22.562], [0.687, 0.877, 20.606], [9.314, 7.416, 18.805], [7.799, 0.983, 18.328], [7.685, 7.372, 22.196], [4.209, 2.546, 17.049], [2.443, 3.739, 17.132], [2.438, 9.96, 21.09], [7.733, 6.1, 18.38], [4.341, 6.248, 18.501], [6.158, 7.344, 18.12], [8.185, 1.904, 16.548], [2.401, 10.293, 18.95], [3.813, 7.975, 17.682], [4.197, 0.877, 20.608], [2.439, 8.515, 22.618], [4.216, 1.174, 18.582], [4.071, 0.047, 16.821], [7.686, 0.878, 20.609], [0.691, 3.598, 20.795], [5.936, 8.519, 22.624], [2.443, 4.712, 21.084], [9.439, 6.074, 22.564], [5.942, 3.272, 22.61], [5.11, 8.25, 15.241], [7.492, 1.593, 14.688], [7.657, 6.984, 14.792], [0.729, 4.798, 17.107], [1.962, 0.554, 11.73], [5.9, 3.685, 17.307], [7.669, 4.548, 17.13], [2.315, 9.129, 17.359], [7.853, 3.375, 13.778], [9.22, 0.001, 12.691], [0.861, 2.241, 16.631], [0.654, 8.147, 12.846], [3.153, 10.04, 12.637], [2.486, 5.243, 18.901], [4.334, 6.222, 15.135], [2.723, 5.514, 14.277], [4.873, 9.529, 12.831]]}, "run_times": ["melt and quench of 2 cells with the learned potential PET-MAD, 64 runs (161 atoms): 2,047 to 5,762 s each on 4 vCPUs (AMD EPYC, Intel Xeon).", "r²SCAN relaxation, 128 runs (161 atoms): 95 to 1,109 s each on 16 vCPUs (AMD EPYC, Intel Xeon).", "HSE06 single point, 4 runs (161 atoms): 437 to 727 s each on 16 vCPUs (AMD EPYC, Intel Xeon)."]}